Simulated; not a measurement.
{"formula": "K2WO4", "space_group": "C2/m", "property": "relaxed structure and ground state", "method": {"name": "r²SCAN", "program": "ABINIT 10.8.3", "in_general": "The crystal is relaxed with density functional theory in ABINIT, a plane-wave PAW code, using r²SCAN, a meta-GGA functional, with spin. DFT starts from a learned potential's guess (PET-MAD or PET-OMat) where that lies near the starting structure, and from the starting structure too where the guess goes far. A few collinear magnetic orders are tried wherever a moment survives, and the relaxation keeps the starting symmetry unless such an order lowers it. All this is at 0 K, for perfectly ordered crystals, without zero-point energy, spin–orbit coupling, a Hubbard U or long-range dispersion forces. ABINIT's PAW files are the JTH set, which was made with PBE.", "caveats": ["With this program's PAW files, the formation energies of some oxides, nitrides and fluorides lay 0.04 to 0.07 eV per atom from another program's in tests."]}, "values": {"volume_Å3_per_atom": 18.36, "density_g_per_cm3": 4.21, "formation_energy_eV_per_atom": -2.353, "band_gap_eV": 5.23, "least_direct_gap_eV": 5.42, "magnetic_order": "none"}, "structure": {"cell": {"a": 12.4, "b": 6.1, "c": 7.549, "beta": 115.78}, "sites": [["K", "4i", 0.0085, 0, 0.2337], ["K", "4i", 0.3447, 0, 0.2527], ["W", "4i", 0.3244, 0, 0.7741], ["O", "4i", 0.1674, 0, 0.6159], ["O", "4i", 0.4127, 0, 0.6398], ["O", "8j", 0.1423, 0.2616, 0.0747]], "relaxed_in": "r²SCAN", "starting_structure": "a measured one from the Crystallography Open Database", "before_relaxation": {"space_group": "C2/m", "cell": {"a": 12.39, "b": 6.105, "c": 7.56, "beta": 115.96}, "sites": [["K", "4i", 0.01, 0, 0.235], ["K", "4i", 0.346, 0, 0.259], ["W", "4i", 0.3245, 0, 0.7725], ["O", "4i", 0.164, 0, 0.623], ["O", "4i", 0.416, 0, 0.649], ["O", "8j", 0.141, 0.261, 0.074]]}}, "measured": ["Measured at an unlisted temperature: a = 12.390 Å, b = 6.105 Å, c = 7.560 Å and β = 115.96° (Koster et al., Acta Crystallographica B 25, 1704, 1969; COD 2107025). The relaxed volume is the same. In the measured cell, the relaxed fractional coordinates put every atom within 0.09 Å of its measured place."], "notes_on_the_results": {"notes": ["Relaxed K₂WO₄: space group C2/m, 14 atoms in the primitive cell, 18.36 Å³ per atom, 4.21 g/cm³", "Neighbours: K1 has 8 O at 2.69 to 3.22 Å. K2 has 8 O at 2.67 to 3.23 Å. W has 4 O (2 at 1.78 and 2 at 1.79 Å) [WO₄ tetrahedron]. O1 has 1 W at 1.79 Å and 4 K (1 at 2.69, 1 at 2.86 and 2 at 3.23 Å). O2 has 1 W at 1.79 Å and 4 K (1 at 2.67, 1 at 2.75 and 2 at 3.22 Å). O3 has 1 W at 1.78 Å and 4 K at 2.77 to 2.93 Å. The shortest K–K distance is 3.44 Å and K–W 3.51 Å.", "Formation energy: −2.353 eV per atom, from bcc K (space group Im-3m), bcc W (space group Im-3m) and O₂ molecules.", "Magnetism: no moments survive from a start with parallel spins.", "Band gap (r²SCAN): 5.23 eV, indirect, from the zone-boundary point k = (1, 0, −0.5) to Γ. The least direct gap is 5.42 eV, at Γ. Here k is in the reciprocal axes of the conventional cell."]}, "run_times": {"this_calculation": ["ABINIT, r²SCAN single point, 2 runs (14 atoms): 3.2 min (72 k-points) and 3.4 min (3×3×3 k-mesh, spin-polarised, light settings) on 16 vCPUs (Intel Xeon).", "The learned potential PET-OMat, finite-difference Hessian to precondition DFT's relaxation (14 atoms): 13 s on 4 vCPUs (Intel Xeon).", "ABINIT, r²SCAN relaxation (14 atoms, 3×3×3 k-mesh, 5 steps): 12 min on 16 vCPUs (Intel Xeon).", "ABINIT, r²SCAN single point with band energies (14 atoms, 36 k-points, bands at 99 k-points): 6.0 min on 16 vCPUs (Intel Xeon).", "Together these used 6.6 vCPU-hours."]}}